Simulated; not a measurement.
{"formula": "K6MgS4", "space_group": "P6_3mc", "property": "refractive index and optical absorption", "method": {"name": "r²SCAN+rVV10 by independent particles, moved to HSE06's gap, without excitons, local fields, phonons or spin–orbit coupling", "program": "dft", "known_error": "In our tests on 54 crystals with direct gaps over 1.2 eV, it missed the refractive index measured below the gap by 3% on average, while Abbe numbers were about a quarter too high, and absorption near the edge was often only half the measured."}, "notes": ["The onsets share the error of HSE06's gap. In our tests on 150 semiconductors to which it gave 1 to 4 eV, HSE06 missed the measured gap by 0.3 eV on average, and was up to about 1 eV too narrow in ionic ones.", "The remaining notes are on the crystal's structure and ground state.", "The gap in r²SCAN+rVV10 is typically 20 to 30% too narrow, by our tests."], "structure": {"cell": {"a": 9.866, "c": 7.593}, "sites": [["K", "6c", 0.1466, 0.8534, 0], ["K", "6c", 0.4712, 0.5288, 0.3186], ["Mg", "2b", "1/3", "2/3", 0.7036], ["S", "2b", "1/3", "2/3", 0.0302], ["S", "6c", 0.1951, 0.8049, 0.6029]], "relaxed_in": "r²SCAN+rVV10", "starting_structure": "a calculated one from the Alexandria database"}, "values": {"refractive_index_at_long_wavelengths": 1.81, "electronic_permittivity": 3.28, "refractive_index_at_589_nm": 1.87, "birefringence_at_long_wavelengths": 0.001, "birefringence_at_589_nm": 0.001, "abbe_number": 18, "onset_of_direct_absorption_at_1_per_μm_eV": 3.44, "onset_above_band_gap_eV": 0.07, "onset_of_direct_absorption_at_10_per_μm_eV": 4.02, "direct_absorption_at_589_nm_per_μm": 0, "efficiency_of_an_ideal_solar_cell_0.5_μm_thick_by_direct_absorption_percent": 1.5}, "ground_state": {"method": "r²SCAN+rVV10", "program": "dft", "energy_above_hull_meV_per_atom": 0, "magnetic_order": "none"}, "notes_on_the_results": {"notes": ["Every transition is moved up by 0.67 eV, which makes the least direct gap 3.37 eV, as in HSE06. That is also its band gap.", "The transition across r²SCAN+rVV10's least direct gap, at Γ, is allowed: its Kane energy 2|p|²/m is 1.10 eV, as a mean over polarisations (0.00 across c and 3.3 along c). That is summed over the 2 transitions within about 0.03 eV of the lowest. Another strong transition lies only 0.14 eV higher, and isn't counted.", "Some polarisation reaches 1 per μm at 3.38 eV, and at 3.52 eV all of them do, a spread of 0.14 eV. By axis, it is first reached at 3.52 eV across c and 3.38 eV along c.", "Up to 10 eV, the mean ε₂, smoothed by 0.1 eV, has 5 peaks, of which the lowest in energy and the most prominent are 0.99 at 4.1 eV, 4.6 at 6.4 eV, 5.1 at 6.9 eV and 5.4 at 7.8 eV."]}, "run_times": {"this_property": ["HSE06 single point with band energies (22 atoms, 3×3×3 k-mesh, bands at 4 k-points): 47 s on 16 vCPUs (AMD EPYC).", "r²SCAN+rVV10 single point with independent-particle optics (22 atoms, 36 k-points, 201 bands, k·p interpolation between the k-points): 93 s on 4 vCPUs (AMD EPYC).", "r²SCAN+rVV10 single point with independent-particle optics (22 atoms, 36 k-points, 1 k-point for the optics, 48 empty bands): 54 s on 4 vCPUs (AMD EPYC).", "Together these used 22 vCPU-minutes."]}}